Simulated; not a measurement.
{"formula": "TiCu3Zn", "space_group": "Cmcm", "property": "orbital make-up of the electronic states", "method": {"name": "r²SCAN, with Löwdin's projections of the states", "program": "our DFT code", "known_error": "In our tests on 61 crystals, our DFT code and VASP agreed within 0.05 eV on a centre and 1 point on a share nine times in ten, but another choice of orbitals often changes a share by 10 to 60% of itself, and typically moves a centre by 0.1 eV, or by 0.3 for an early metal's d and 0.7 for a metal's p."}, "notes": ["Our DFT code projects the states on free atoms' orbitals, made orthogonal by Löwdin's method, and our own script averages over energy, so counts and shares are approximate.", "A shell's centre is the mean energy of the middle 80% of its filled states, over all its element's atoms, and its marks are the means around their 10% and 90% points. Its count includes its share of the bonds, so a formally empty shell has one too.", "In our tests against measurement (in arXiv:1505.05245 and arXiv:2007.11150), r²SCAN put the d states of Zn and Cd 1.6 to 3.2 eV too high.", "Energies are from the Fermi level, and states are counted down to −12 eV, or −17 for Ti 3d and Zn 3d. A shell may have gaps between its marks, so its centre is a mean and needn't be a level. Weight in a distant band can pull a mark far out, and the centre too.", "Densities of states are of both spins, and are converged to about 5%, except beside narrow peaks and in dips. Those at the Fermi level are averaged over about 0.1 eV, so beside a steep edge they take in its tail.", "The rest of the states lies in shells that aren't named, such as most elements' outer s, or in no orbital, as between the atoms. Most metals' empty p shells aren't projected on, so their neighbours' counts and shares take in part of that weight."], "values": {"filled_shells": {"Ti 3d": {"electrons_per_atom": 3.2, "centre_eV": -2.08, "lower_mark_eV": -5.1, "upper_mark_eV": -0.3}, "Cu 3d": {"electrons_per_atom": 9.7, "centre_eV": -3.53, "lower_mark_eV": -4.6, "upper_mark_eV": -2.5}, "Zn 3d": {"electrons_per_atom": 10.0, "centre_eV": -7.47, "lower_mark_eV": -7.6, "upper_mark_eV": -6.9}}, "states_at_the_fermi_level_per_eV_per_atom": 0.28, "mean_states_per_eV_per_atom_in_ranges_from_the_fermi_level": {"−1.5 to 0 eV": 0.47, "−0.3 to 0 eV": 0.34, "0 to 0.3 eV": 0.35, "0 to 1.5 eV": 0.69}, "shares_at_the_fermi_level_percent": {"Ti 3d": 56, "Cu 3d": 14, "Zn 3d": 1, "the rest": 29}, "states_at_the_fermi_level_per_eV_per_atom_of_its_element": {"Ti 3d": 0.8, "Cu 3d": 0.066, "Zn 3d": 0.008}}, "structure": {"cell": {"a": 4.294, "b": 13.828, "c": 4.298}, "sites": [["Ti", "4c", 0, 0.1467, 0.25], ["Cu", "4c", 0, 0.5438, 0.25], ["Cu", "4c", 0, 0.751, 0.25], ["Cu", "4c", 0, 0.9524, 0.25], ["Zn", "4c", 0, 0.3519, 0.25]], "relaxed_in": "r²SCAN", "starting_structure": "a calculated one from the Alexandria database"}, "ground_state": {"method": "r²SCAN", "program": "our DFT code", "energy_above_hull_meV_per_atom": 22, "magnetic_order": "none"}, "notes_on_the_results": {"notes": ["Within 1.5 eV of the Fermi level the density of states, per eV and atom and averaged over about 0.1 eV, is highest (1.68) at +1.25 eV. It stays above half of that from +1.02 to +1.38 eV. Within 1.5 eV of the Fermi level it is lowest (0.28) at the Fermi level."]}, "run_times": {"this_property": ["Our DFT code, r²SCAN single point with density of states (10 atoms, 648 k-points, 3,840-point k-mesh for the density of states): 40 s on 16 vCPUs (AMD EPYC)."]}}